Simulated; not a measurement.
{"formula": "BaZnF4", "space_group": "Cmc2_1", "property": "the electronic and static permittivities, Born charges and optical vibrations at Γ", "method": {"name": "the dielectric response, starting from the crystal as relaxed in B3LYP", "program": "our DFT code", "run_in": "B3LYP", "as_run": ["Our DFT code calculated the response to a field and the vibrations at Γ by perturbation theory in B3LYP, for the relaxed crystal. The force constants come from a coarser k-mesh than usual, and are corrected by the change that r²SCAN shows between the two."], "by_quantity": ["birefringence: B3LYP, of the electrons alone, at long wavelengths; in size", "refractive index: B3LYP, of the electrons alone, at long wavelengths"], "in_general": "Perturbation theory gives the electronic permittivity and, except in most magnets, the Born charges. Where it can't take the ground state's functional, another stands in. Harmonic vibrations give the ions' part. Against measurements, r²SCAN's electronic permittivity was typically 5% off (HSE06's 2%), at worst 31% high or 66% low, and the top frequency 3%. Across 120 crystals, r²SCAN's static permittivity was typically 4% off below 20, and 21% above. Our DFT code gives the electrons' response and force constants. A repeat uses VASP. Our own scripts take slopes where runs give only forces or Berry phases, impose symmetry and sum rules, find the modes, and apply Gonze and Lee's formulas."}, "notes": ["Our DFT code calculated the response to a field and the vibrations at Γ by perturbation theory in B3LYP, for the relaxed crystal. The force constants come from a coarser k-mesh than usual, and are corrected by the change that r²SCAN shows between the two."], "values": {"electronic_permittivity": 2.28, "static_permittivity": 13.4, "refractive_index": 1.509, "birefringence": 0.032, "lowest_optical_vibration_at_Γ_in_cm⁻¹": 47, "highest_vibration_at_Γ_without_the_longitudinal_shift_in_cm⁻¹": 453, "highest_vibration_at_Γ_with_the_longitudinal_shift_in_cm⁻¹": 468}, "structure": {"cell": {"a": 4.214, "b": 14.938, "c": 5.965}, "sites": [["Ba", "4a", 0, 0.1508, 0], ["Zn", "4a", 0, 0.4154, 0.0436], ["F", "4a", 0, 0.0787, 0.565], ["F", "4a", 0, 0.3026, 0.236], ["F", "4a", 0, 0.3374, 0.772], ["F", "4a", 0, 0.4692, 0.376]], "relaxed_in": "B3LYP", "starting_structure": "a measured one from the Crystallography Open Database"}, "notes_on_the_results": {"notes": ["Electronic permittivity ε∞, with the ions held: 2.32 along a, 2.23 along b and 2.29 along c, with a mean of 2.28. Well below the gap and above the vibrations, the mean gives a refractive index of 1.509, and the birefringence is 0.032.", "Born charges in e, as means over directions: Ba +2.59 (principal values +2.28, +2.72 and +2.79), Zn +2.28, F1 −1.22 (principal values −1.70, −1.12 and −0.83), F2 −1.24, F3 −1.22 (principal values −1.44, −1.22 and −0.99), F4 −1.20 (principal values −1.58, −1.02 and −1.01). For a shift and a field along c they are +2.60, +2.34, −1.08, −1.20, −1.41 and −1.25.", "Static permittivity, with the ions free and the cell held: 10.3 along a, 19.6 along b and 10.2 along c, with a mean of 13.4. Of the 11.1 that the ions add to the mean, 4.29 comes from the vibration at 47 cm⁻¹ (kinetic energy 56% Ba and 34% F), 1.56 from that at 166 cm⁻¹ (70% F and 29% Zn) and 0.94 from that at 130 cm⁻¹ (41% F, 31% Ba and 27% Zn). The polar vibrations' mean frequency, weighted by what each adds and taken over inverse squares, is 69 cm⁻¹.", "Optical vibrations at Γ, without the longitudinal shift, run from 47 to 453 cm⁻¹, and number 33. The lowest one's kinetic energy is 56% Ba and 34% F, and the highest one's 96% F. With the field that a long polar wave brings, the highest frequency in any direction is 468 cm⁻¹, and that vibration's kinetic energy is 87% F and 13% Zn."]}, "run_times": {"this_calculation": ["Our DFT code, B3LYP DFPT Γ-point phonons with their ground state (12 atoms, 36 k-points): 16 min on 16 vCPUs (AMD EPYC).", "Our DFT code, r²SCAN DFPT Γ-point phonons with their ground state, 2 runs (12 atoms): 1.9 min (48 k-points) and 2.2 min (36 k-points) on 16 vCPUs (AMD EPYC).", "Our DFT code, B3LYP single point (12 atoms, 20 k-points): 41 s on 16 vCPUs (AMD EPYC).", "Our DFT code, B3LYP DFPT permittivity and Born charges with their ground state (12 atoms, 20 k-points): 2.4 min on 16 vCPUs (AMD EPYC).", "Together these used 6.1 vCPU-hours."]}}